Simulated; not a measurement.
{"formula": "Pd6Zn2Si", "space_group": "P-62m", "property": "electric field gradients and quadrupole couplings", "method": {"name": "r²SCAN", "program": "our DFT code", "known_error": "In our tests on 74 crystals, 83 quadrupole couplings of various elements lay typically 10% from the measured ones, and within 25% four times in five, though small ones can be far off."}, "notes": ["The gradients are for atoms at rest. Vzz is the tensor's principal value of largest size. A coupling is the size of eQVzz/h, for the isotope's tabulated quadrupole moment Q (Stone, IAEA, INDC(NDS)-0833, 2021). A site's number counts its element's sites in the structure's order."], "caution": "Some of these results are doubtful; see the notes after them.", "structure": {"cell": {"a": 7.084, "c": 2.96}, "sites": [["Pd", "3f", 0.2638, 0, 0], ["Pd", "3g", 0.6123, 0, 0.5], ["Zn", "2c", "1/3", "2/3", 0], ["Si", "1b", 0, 0, 0.5]], "relaxed_in": "r²SCAN", "starting_structure": "a calculated one from the Alexandria database"}, "values": {"sites": {"Pd1": {"Vzz_1e21_V_per_m2": -4.53, "asymmetry": 0.76, "isotope": "105Pd", "quadrupole_coupling_size_MHz": 72.3, "highest_NQR_line_MHz": 19.9}, "Pd2": {"Vzz_1e21_V_per_m2": -3.13, "asymmetry": 0.99, "isotope": "105Pd", "quadrupole_coupling_size_MHz": 49.9, "highest_NQR_line_MHz": 13.2}, "Zn": {"Vzz_1e21_V_per_m2": 4.03, "asymmetry": 0.0, "Vzz_axis": "along c", "isotope": "67Zn", "quadrupole_coupling_size_MHz": 11.9, "highest_NQR_line_MHz": 3.57}, "Si": {"Vzz_1e21_V_per_m2": 0.87, "asymmetry": 0.0}}}, "ground_state": {"method": "r²SCAN", "program": "our DFT code", "energy_above_hull_meV_per_atom": 41, "magnetic_order": "none"}, "notes_on_the_results": {"notes": ["The gradient at Pd1 and Pd2 is what is left of large parts that cancel. In our repeats of gradients over 0.3 × 10²¹ V/m² that passed our other checks, our DFT code's and VASP's sizes differed by over a quarter at 3 of 36 sites of Pd and 12 of 55 of Pt.", "At Pd1, Pd2 and Si, a coarser mesh of k-points may change the gradient by up to a quarter, or by 0.04 × 10²¹ V/m² where it is small.", "Where the asymmetry is near 1, Vzz's sign and axis say little."]}, "run_times": {"this_property": ["Our DFT code, r²SCAN single point with electric field gradients (9 atoms, 4,032 k-points): 20 s on 16 vCPUs (AMD EPYC).", "Our DFT code, r²SCAN single point with electric field gradients (9 atoms, 1,701 k-points): 40 s on 4 vCPUs (AMD EPYC).", "Together these used 8.0 vCPU-minutes."]}}